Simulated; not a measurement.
{"material": "monolayer MoSi₂N₄ on NbSe₂", "family": "contacts to monolayer semiconductors", "design": {"channel": "MoSi2N4", "contact": "NbSe2", "face": null}, "system": "monolayer MoSi₂N₄ on NbSe₂", "channel": "MoSi₂N₄", "contact": "NbSe₂", "contact_structure": "2H", "contact_face": "(0001)", "method": "One unstrained sheet on a slab of the contact, relaxed in r²SCAN+rVV10 by our DFT code, with 0.1 eV of Gaussian smearing, from a structure that the learned potential PET-MAD had chosen and relaxed. The free sheet's HSE06 band edges, with spin–orbit shifts from r²SCAN in VASP, are placed by the electrostatic potential at the sheet's innermost atoms. The values are the cells' weighted mean.", "check_against_measurements": {"summary": "Against published spectra of 18 monolayers on clean conductors (such as those of Bruix et al.), hole barriers were 0.20 eV off (root mean square, and 0.64 at worst), and the change from one channel to another 0.13 eV off, while three monolayer transistors' electron barriers (Xing et al. and Liu et al.) were 0.16 to 0.63 eV under the calculated ones. The change from one contact to another is much less sure: in those spectra it was 0.23 eV off, no better than predicting no change (0.20), and in devices, mostly of thicker flakes that were calculated as one sheet, it was 0.34 eV off against 0.42, a gain that rests on one laboratory's series, with only 5 of 14 large calculated changes measured at half their size or more. One more measured contact gave no result, as its relaxation didn't settle. A later comparison, with one spectrum each of MoSSe, WSSe, PtTe₂, phosphorene, arsenene and PbI₂ (such as that of Sakano et al.), was worse: their hole barriers were 0.38 eV off (0.73 for phosphorene), and a change of channel 0.41 eV, against 0.73 for predicting none. Beyond those, only the dichalcogenides of Mo and W, PtSe₂, InSe and GaSe were compared. The other properties, the metallic compounds and most of the other contacts weren't.", "properties": {"electron barrier": {"bar": "missed, with an error of 0.23 eV in a change of contact in spectra, against 0.20 for predicting no change, though it met the bar in devices and, over all the spectra, for a change of channel", "least_change_taken_as_resolved": "0.45 eV"}, "hole barrier": {"bar": "missed, with an error of 0.23 eV in a change of contact in spectra, against 0.20 for predicting no change, though it met the bar in devices and, over all the spectra, for a change of channel", "least_change_taken_as_resolved": "0.45 eV"}}, "failed": {"a barrier's change between two contacts, against spectra": "an error in a change of 0.23 eV, against a bar of 0.40 and 0.20 for predicting no change, though it beat that against devices"}}, "limits": "This is an ideal, clean and static contact to an undoped sheet, unlike a metal that is evaporated straight onto one. The free sheet's edges are moved rigidly, which leaves out the contact's screening of the gap and the mixing of their states. Barriers read from transistors can be far lower. Only pure Fe, Co and Ni have spin, and no charge density wave is looked for, though a contact's free top layer can relax into one. The sheet can shift one thin slab's work function by up to about 0.3 eV.", "definitions": "The electron barrier is the sheet's conduction edge less the Fermi level, and the hole barrier the Fermi level less its valence edge. The spacing is between the two facing planes of atoms. The work of separation parts the two without letting either relax.", "free_sheet": {"structure": "MoSi₂N₄ type (α₁)", "lattice_A": [2.889, 2.889], "ionisation_energy_eV": 5.873, "electron_affinity_eV": 3.496}, "values": {"electron_barrier_eV": 1.92, "hole_barrier_eV": 0.457, "work_function_of_slab_underside_eV": 5.788, "vacuum_level_change_on_adding_sheet_eV": -0.378, "rigid_work_of_separation_J_per_m2": 0.305, "spacing_between_outer_planes_A": 3.359}, "cells": [{"contact_thickness": "2 layers", "contact_strains": [0.0018, 0.0018], "area_A2": 93.98, "weight": 1, "values": {"electron_barrier_eV": 1.92, "hole_barrier_eV": 0.457, "work_function_of_slab_underside_eV": 5.788, "vacuum_level_change_on_adding_sheet_eV": -0.378, "rigid_work_of_separation_J_per_m2": 0.305, "spacing_between_outer_planes_A": 3.359}, "largest_force_eV_per_A": 0.033, "structure_from_learned_potential": {"cell_A": [[-2.889, 10.009, 0.0], [-7.223, -7.507, 0.0], [0.0, 0.0, 34.075]], "symbols": ["Mo", "N", "Si", "N", "N", "Si", "N", "Mo", "N", "Si", "N", "N", "Si", "N", "Mo", "N", "Si", "N", "N", "Si", "N", "Mo", "N", "Si", "N", "N", "Si", "N", "Mo", "N", "Si", "N", "N", "Si", "N", "Mo", "N", "Si", "N", "N", "Si", "N", "Mo", "N", "Si", "N", "N", "Si", "N", "Mo", "N", "Si", "N", "N", "Si", "N", "Mo", "N", "Si", "N", "N", "Si", "N", "Mo", "N", "Si", "N", "N", "Si", "N", "Mo", "N", "Si", "N", "N", "Si", "N", "Mo", "N", "Si", "N", "N", "Si", "N", "Mo", "N", "Si", "N", "N", "Si", "N", "Se", "Se", "Se", "Se", "Se", "Se", "Se", "Se", "Se", "Nb", "Nb", "Nb", "Nb", "Nb", "Nb", "Nb", "Nb", "Nb", "Se", "Se", "Se", "Se", "Se", "Se", "Se", "Se", "Se", "Se", "Se", "Se", "Se", "Se", "Se", "Se", "Se", "Se", "Nb", "Nb", "Nb", "Nb", "Nb", "Nb", "Nb", "Nb", "Nb", "Se", "Se", "Se", "Se", "Se", "Se", "Se", "Se", "Se"], "positions_A": [[-9.152, 0.952, 23.575], [-9.153, 2.621, 24.833], [-9.152, 2.62, 26.568], [-7.707, 1.786, 27.074], [-9.155, 2.622, 22.313], [-9.156, 2.621, 20.57], [-7.712, 1.787, 20.088], [-10.597, 3.454, 23.572], [-10.597, 5.123, 24.832], [-10.597, 5.122, 26.567], [-9.152, 4.288, 27.072], [-10.598, 5.124, 22.311], [-10.596, 5.125, 20.567], [-9.155, 4.288, 20.08], [-12.041, 5.955, 23.573], [-12.042, 7.624, 24.835], [-12.042, 7.624, 26.569], [-10.596, 6.79, 27.073], [-12.041, 7.624, 22.319], [-12.038, 7.625, 20.579], [-10.594, 6.796, 20.087], [-7.708, 3.454, 23.57], [-7.708, 5.123, 24.831], [-7.708, 5.122, 26.566], [-6.263, 4.288, 27.072], [-7.708, 5.123, 22.306], [-7.706, 5.122, 20.559], [-6.259, 4.286, 20.082], [-9.151, 5.956, 23.569], [-9.152, 7.624, 24.833], [-9.152, 7.624, 26.567], [-7.707, 6.79, 27.072], [-9.151, 7.627, 22.312], [-9.148, 7.629, 20.568], [-7.704, 6.793, 20.08], [-10.596, 8.458, 23.574], [-10.597, 10.127, 24.835], [-10.597, 10.126, 26.569], [-9.152, 9.292, 27.074], [-10.596, 10.129, 22.32], [-10.596, 10.13, 20.579], [-9.153, 9.3, 20.088], [-6.263, 5.955, 23.57], [-6.264, 7.624, 24.833], [-6.263, 7.624, 26.568], [-4.818, 6.79, 27.074], [-6.263, 7.625, 22.313], [-6.26, 7.624, 20.569], [-4.813, 6.786, 20.09], [-7.707, 8.458, 23.571], [-7.708, 10.127, 24.834], [-7.708, 10.126, 26.568], [-6.262, 9.292, 27.073], [-7.707, 10.128, 22.314], [-7.705, 10.128, 20.572], [-6.262, 9.292, 20.084], [-9.152, 10.961, 23.574], [-9.153, 12.63, 24.833], [-9.153, 12.628, 26.568], [-7.708, 11.795, 27.073], [-9.153, 12.629, 22.313], [-9.152, 12.628, 20.569], [-7.706, 11.796, 20.084], [-3.374, 5.955, 23.575], [-3.375, 7.625, 24.836], [-3.374, 7.624, 26.57], [-1.929, 6.79, 27.075], [-3.375, 7.625, 22.321], [-3.374, 7.623, 20.581], [-1.928, 6.792, 20.101], [-4.819, 8.458, 23.574], [-4.819, 10.127, 24.834], [-4.818, 10.126, 26.568], [-3.373, 9.293, 27.074], [-4.82, 10.128, 22.315], [-4.819, 10.127, 20.573], [-3.377, 9.288, 20.091], [-6.263, 10.96, 23.573], [-6.264, 12.629, 24.834], [-6.263, 12.628, 26.568], [-4.818, 11.795, 27.073], [-6.264, 12.629, 22.315], [-6.261, 12.628, 20.573], [-4.817, 11.794, 20.084], [-7.708, 13.462, 23.572], [-7.709, 15.131, 24.834], [-7.708, 15.13, 26.568], [-6.263, 14.297, 27.074], [-7.708, 15.13, 22.315], [-7.704, 15.127, 20.572], [-6.255, 14.296, 20.091], [-1.926, 6.68, 16.69], [-4.341, 4.182, 16.69], [-0.965, 3.336, 16.698], [-6.732, 1.678, 16.69], [-3.372, 0.844, 16.688], [0.009, 0.013, 16.693], [-5.78, -1.666, 16.698], [-5.304, 7.524, 16.693], [-7.704, 5.012, 16.701], [-2.407, 4.725, 15.033], [-4.813, 2.231, 15.024], [-1.443, 1.396, 15.028], [-7.217, -0.274, 15.033], [-3.858, -1.106, 15.028], [-3.372, 8.074, 15.034], [-6.258, -3.613, 15.035], [-5.786, 5.57, 15.032], [-8.181, 3.068, 15.031], [-1.929, 6.677, 13.375], [-4.337, 4.18, 13.369], [-0.965, 3.34, 13.369], [-6.744, 1.671, 13.368], [-3.372, 0.838, 13.366], [0.0, 0.004, 13.369], [-5.784, -1.667, 13.369], [-5.3, 7.514, 13.37], [-7.708, 5.01, 13.367], [-7.705, -2.224, 10.321], [-2.889, 2.78, 10.321], [-6.742, -5.56, 10.321], [-5.297, 0.278, 10.321], [-1.926, -0.556, 10.321], [-8.668, 1.112, 10.321], [-4.334, -3.058, 10.321], [-3.852, 6.116, 10.321], [-6.26, 3.614, 10.321], [-2.408, 4.726, 8.668], [-4.816, 2.224, 8.668], [-1.445, 1.39, 8.668], [-7.223, -0.278, 8.668], [-3.852, -1.112, 8.668], [-3.371, 8.063, 8.668], [-6.26, -3.614, 8.668], [-5.779, 5.56, 8.668], [-8.186, 3.058, 8.668], [-7.705, -2.224, 7.0], [-2.889, 2.78, 7.0], [-6.742, -5.56, 7.0], [-5.297, 0.278, 7.0], [-1.926, -0.556, 7.0], [-8.668, 1.112, 7.0], [-4.334, -3.058, 7.0], [-3.852, 6.116, 7.0], [-6.26, 3.614, 7.0]]}, "structure_after_dft": {"cell_A": [[-2.889, 10.009, 0.0], [-7.223, -7.507, 0.0], [0.0, 0.0, 34.075]], "symbols": ["Mo", "N", "Si", "N", "N", "Si", "N", "Mo", "N", "Si", "N", "N", "Si", "N", "Mo", "N", "Si", "N", "N", "Si", "N", "Mo", "N", "Si", "N", "N", "Si", "N", "Mo", "N", "Si", "N", "N", "Si", "N", "Mo", "N", "Si", "N", "N", "Si", "N", "Mo", "N", "Si", "N", "N", "Si", "N", "Mo", "N", "Si", "N", "N", "Si", "N", "Mo", "N", "Si", "N", "N", "Si", "N", "Mo", "N", "Si", "N", "N", "Si", "N", "Mo", "N", "Si", "N", "N", "Si", "N", "Mo", "N", "Si", "N", "N", "Si", "N", "Mo", "N", "Si", "N", "N", "Si", "N", "Se", "Se", "Se", "Se", "Se", "Se", "Se", "Se", "Se", "Nb", "Nb", "Nb", "Nb", "Nb", "Nb", "Nb", "Nb", "Nb", "Se", "Se", "Se", "Se", "Se", "Se", "Se", "Se", "Se", "Se", "Se", "Se", "Se", "Se", "Se", "Se", "Se", "Se", "Nb", "Nb", "Nb", "Nb", "Nb", "Nb", "Nb", "Nb", "Nb", "Se", "Se", "Se", "Se", "Se", "Se", "Se", "Se", "Se"], "positions_A": [[-9.155, 0.948, 23.559], [-9.155, 2.617, 24.801], [-9.155, 2.616, 26.535], [-7.71, 1.782, 27.032], [-9.156, 2.616, 22.313], [-9.158, 2.616, 20.577], [-7.714, 1.783, 20.089], [-10.6, 3.45, 23.556], [-10.599, 5.118, 24.8], [-10.599, 5.118, 26.535], [-9.155, 4.284, 27.031], [-10.6, 5.118, 22.311], [-10.6, 5.119, 20.574], [-9.157, 4.283, 20.081], [-12.044, 5.952, 23.557], [-12.044, 7.62, 24.802], [-12.044, 7.62, 26.536], [-10.599, 6.786, 27.032], [-12.044, 7.62, 22.317], [-12.042, 7.621, 20.582], [-10.598, 6.79, 20.088], [-7.711, 3.45, 23.555], [-7.71, 5.118, 24.799], [-7.71, 5.118, 26.534], [-6.266, 4.284, 27.031], [-7.71, 5.118, 22.308], [-7.71, 5.118, 20.57], [-6.264, 4.283, 20.081], [-9.155, 5.952, 23.554], [-9.154, 7.62, 24.8], [-9.155, 7.62, 26.535], [-7.71, 6.786, 27.031], [-9.154, 7.622, 22.312], [-9.154, 7.623, 20.576], [-7.71, 6.787, 20.081], [-10.599, 8.455, 23.558], [-10.599, 10.123, 24.802], [-10.6, 10.123, 26.536], [-9.155, 9.288, 27.032], [-10.599, 10.124, 22.317], [-10.601, 10.125, 20.582], [-9.157, 9.293, 20.088], [-6.266, 5.952, 23.555], [-6.266, 7.62, 24.8], [-6.266, 7.62, 26.535], [-4.821, 6.786, 27.032], [-6.266, 7.62, 22.312], [-6.265, 7.619, 20.575], [-4.819, 6.783, 20.091], [-7.71, 8.455, 23.556], [-7.71, 10.122, 24.801], [-7.71, 10.122, 26.535], [-6.266, 9.288, 27.031], [-7.71, 10.124, 22.312], [-7.71, 10.124, 20.576], [-6.267, 9.287, 20.083], [-9.155, 10.957, 23.557], [-9.155, 12.625, 24.8], [-9.155, 12.625, 26.535], [-7.71, 11.791, 27.031], [-9.155, 12.624, 22.311], [-9.156, 12.624, 20.575], [-7.71, 11.792, 20.082], [-3.376, 5.952, 23.559], [-3.377, 7.62, 24.802], [-3.376, 7.62, 26.537], [-1.932, 6.786, 27.033], [-3.377, 7.62, 22.318], [-3.377, 7.619, 20.584], [-1.932, 6.787, 20.099], [-4.822, 8.454, 23.558], [-4.821, 10.123, 24.801], [-4.821, 10.123, 26.535], [-3.376, 9.289, 27.032], [-4.822, 10.123, 22.313], [-4.823, 10.122, 20.577], [-3.38, 9.285, 20.091], [-6.266, 10.957, 23.557], [-6.266, 12.625, 24.801], [-6.266, 12.625, 26.535], [-4.821, 11.791, 27.031], [-6.265, 12.624, 22.313], [-6.265, 12.624, 20.576], [-4.821, 11.79, 20.082], [-7.71, 13.458, 23.556], [-7.711, 15.126, 24.801], [-7.711, 15.127, 26.535], [-6.266, 14.293, 27.032], [-7.71, 15.125, 22.314], [-7.708, 15.124, 20.578], [-6.261, 14.293, 20.09], [-1.927, 6.674, 16.66], [-4.355, 4.166, 16.72], [-0.955, 3.314, 16.734], [-6.726, 1.685, 16.724], [-3.371, 0.838, 16.797], [0.006, 0.028, 16.726], [-5.759, -1.68, 16.733], [-5.322, 7.518, 16.726], [-7.709, 5.011, 16.729], [-2.415, 4.643, 15.062], [-4.748, 2.163, 15.059], [-1.53, 1.37, 15.062], [-7.14, -0.262, 15.062], [-3.839, -1.021, 15.061], [-3.43, 8.124, 15.063], [-6.275, -3.6, 15.066], [-5.78, 5.568, 15.065], [-8.183, 3.057, 15.066], [-1.928, 6.676, 13.468], [-4.351, 4.169, 13.415], [-0.951, 3.32, 13.404], [-6.734, 1.685, 13.412], [-3.37, 0.837, 13.338], [0.004, 0.023, 13.411], [-5.762, -1.679, 13.405], [-5.316, 7.511, 13.411], [-7.709, 5.011, 13.416], [-7.705, -2.224, 10.366], [-2.889, 2.78, 10.366], [-6.742, -5.56, 10.366], [-5.297, 0.278, 10.366], [-1.926, -0.556, 10.366], [-8.668, 1.112, 10.366], [-4.334, -3.058, 10.366], [-3.852, 6.116, 10.366], [-6.26, 3.614, 10.366], [-2.408, 4.726, 8.714], [-4.816, 2.224, 8.714], [-1.445, 1.39, 8.714], [-7.223, -0.278, 8.714], [-3.852, -1.112, 8.714], [-3.371, 8.063, 8.714], [-6.26, -3.614, 8.714], [-5.779, 5.56, 8.714], [-8.186, 3.058, 8.714], [-7.705, -2.224, 7.047], [-2.889, 2.78, 7.047], [-6.742, -5.56, 7.047], [-5.297, 0.278, 7.047], [-1.926, -0.556, 7.047], [-8.668, 1.112, 7.047], [-4.334, -3.058, 7.047], [-3.852, 6.116, 7.047], [-6.26, 3.614, 7.047]]}}], "notes_on_the_results": {"notes": ["the contact's top layer has distorted, by up to 0.09 Å, as in a charge density wave that fits this cell or by the sheet's pull, while the slab's bottom was held flat, so the barriers and the step in the vacuum level include any change that this makes in the contact", "in the slab's own method the sheet's valence edge lies at −0.06 eV from the Fermi level, so with 0.1 eV of smearing holes enter that band and hold the Fermi level there; the hole barrier uses HSE06's edge with its spin–orbit shift, which lies at −0.40 eV from that one"]}, "run_times": ["starting structure from the learned potential PET-MAD (145 atoms): 70 s on 16 vCPUs (AMD EPYC).", "r²SCAN+rVV10 relaxation in our DFT code (145 atoms): 890 s on 60 vCPUs (AMD EPYC).", "r²SCAN+rVV10 single point in our DFT code (145 atoms): 222 s on 60 vCPUs (AMD EPYC).", "r²SCAN+rVV10 single points on the whole and its two parts in our DFT code (145 atoms): 203 s on 60 vCPUs (AMD EPYC)."]}